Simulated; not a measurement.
{"formula": "AgBi2RhO6", "space_group": "R3", "property": "Seebeck coefficient against doping and temperature", "of": {"carriers": "electrons"}, "method": {"name": "Boltzmann equation at a constant relaxation time, on r²SCAN's bands with spin–orbit coupling", "program": "The DFT code and BoltzTraP2 26.3.1", "known_error": "In our tests on 18 doped crystals with gaps under 1 eV in r²SCAN, it missed 76 measured coefficients by 24 μV/K in the median, and nine in ten by under 100."}, "notes": ["BoltzTraP2 interpolated the bands from 367 k-points that symmetry leaves distinct, and misses further points near the edges by about 1 meV.", "The undoped values hang on the gap, and the coefficient above all on the assumption that electrons and holes have the same relaxation time.", "Each mass is that of one parabolic band with as many electrons and the same conductivity or Seebeck coefficient. Those are of the electrons alone, and count the undoped crystal's own among them.", "The values without an axis are for grains of all orientations side by side.", "While one sign of carrier conducts, the coefficient depends on how the relaxation time changes with energy, and not on its length. The second set of values has scattering in proportion to the density of states, which in doped crystals missed measurements by more, nearly always falling short, and sometimes had the wrong sign.", "The highest power factor is sought among the dopings of 10¹⁷ to 10²¹ per cm³ that give the coefficient the carriers' own sign, and leave the Fermi level within 0.5 eV of the gap.", "Doping only moves the Fermi level in the static crystal's bands, which is crude at 10²¹ per cm³. Phonon drag and polarons are left out, and whether the crystal can be so doped or so heated isn't calculated.", "The remaining notes are on the crystal's structure and ground state.", "r²SCAN puts Cu's and Ag's filled d levels too high, so such a compound's gap is typically 0.8 to 1.5 eV too narrow, and can close."], "caution": "Some of these results are doubtful; see the notes after them.", "structure": {"cell": {"a": 5.596, "c": 15.588}, "sites": [["Ag", "3a", 0, 0, 0], ["Bi", "3a", 0, 0, 0.2132], ["Bi", "3a", 0, 0, 0.7342], ["Rh", "3a", 0, 0, 0.5323], ["O", "9b", 0.0389, 0.3452, 0.1304], ["O", "9b", 0.0615, 0.6874, 0.2769]], "relaxed_in": "r²SCAN", "starting_structure": "a calculated one from the Alexandria database"}, "values": {"net_doping_per_cm3": [1e+18, 1e+19, 1e+20, 1e+21], "seebeck_coefficient_microvolt_per_K": {"300 K": [-296, -370, -193, -63], "600 K": [-117, -143, -232, -110], "900 K": [-100, -105, -143, -136]}, "seebeck_coefficient_with_scattering_by_density_of_states_microvolt_per_K": {"300 K": [-380, -314, -136, -28], "600 K": [-205, -211, -196, -62], "900 K": [-156, -156, -160, -90]}, "seebeck_coefficient_by_axis_microvolt_per_K": {"a": {"300 K": [-267, -369, -194, -65], "600 K": [-100, -128, -230, -112], "900 K": [-90, -95, -136, -137]}, "c": {"300 K": [-377, -371, -190, -58], "600 K": [-168, -188, -238, -105], "900 K": [-132, -136, -164, -135]}}, "conductivity_over_relaxation_time_1e18_per_ohm_m_s": {"300 K": [0.078, 0.36, 3.4, 26], "600 K": [1.6, 1.7, 3.3, 23], "900 K": [5.5, 5.5, 6.3, 21]}, "conductivity_over_relaxation_time_by_axis_1e18_per_ohm_m_s": {"a": {"300 K": [0.086, 0.38, 3.6, 28], "600 K": [1.8, 1.9, 3.6, 26], "900 K": [6.2, 6.2, 7.0, 23]}, "c": {"300 K": [0.062, 0.31, 2.9, 21], "600 K": [1.2, 1.3, 2.7, 18], "900 K": [4.1, 4.1, 4.8, 16]}}, "undoped_seebeck_coefficient_microvolt_per_K": {"300 K": -146, "600 K": -114, "900 K": -100}, "undoped_seebeck_coefficient_with_scattering_by_density_of_states_microvolt_per_K": {"300 K": -328, "600 K": -204, "900 K": -156}, "undoped_seebeck_coefficient_by_axis_microvolt_per_K": {"a": {"300 K": -105, "600 K": -96, "900 K": -90}, "c": {"300 K": -274, "600 K": -165, "900 K": -132}}, "undoped_conductivity_over_relaxation_time_1e18_per_ohm_m_s": {"300 K": 0.064, "600 K": 1.6, "900 K": 5.5}, "undoped_conductivity_over_relaxation_time_by_axis_1e18_per_ohm_m_s": {"a": {"300 K": 0.073, "600 K": 1.8, "900 K": 6.2}, "c": {"300 K": 0.047, "600 K": 1.2, "900 K": 4.1}}, "undoped_carriers_of_each_sign_per_cm3": {"300 K": 1.2e+18, "600 K": 3.9e+19, "900 K": 1.6e+20}, "fermi_level_above_the_conduction_band_bottom_eV": {"300 K": [-0.09, -0.05, 0.02, 0.15], "600 K": [-0.09, -0.08, -0.03, 0.13], "900 K": [-0.07, -0.07, -0.05, 0.1]}, "conductivity_mass_in_electron_masses": {"300 K": [0.8, 0.81, 0.84, 1.1], "600 K": [0.98, 0.98, 1.0, 1.2], "900 K": [1.2, 1.2, 1.2, 1.4]}, "seebeck_mass_in_electron_masses": {"300 K": [1.9, 1.9, 2.0, 2.1], "600 K": [2.0, 2.0, 2.0, 2.0], "900 K": [2.0, 2.0, 2.0, 1.9]}, "highest_power_factor_over_relaxation_time_1e10_W_per_m_K2_s": {"300 K": 14, "600 K": 31, "900 K": 39}, "doping_at_that_power_factor_per_cm3": {"300 K": 2e+20, "600 K": 5e+20, "900 K": 9e+20}, "seebeck_coefficient_at_that_power_factor_microvolt_per_K": {"300 K": -136, "600 K": -150, "900 K": -143}, "gap_of_these_bands_eV": 0.24}, "ground_state": {"method": "r²SCAN", "program": "dft", "energy_above_hull_meV_per_atom": 61, "magnetic_order": "none"}, "notes_on_the_results": {"notes": ["The undoped crystal's own electrons and holes change the coefficient by 10 μV/K or more up to 10¹⁹ per cm³ at 300 K, up to 10²⁰ at 600 K and up to 10²⁰ at 900 K, and the second set's often at heavier doping and lower temperature too. Those values hang on the gap, and on giving electrons and holes the same relaxation time. r²SCAN usually makes a gap too narrow. HSE06 gives these bands a gap of 0.86 eV.", "The bands have a gap of 0.24 eV, against a gap of 0.29 eV without spin–orbit coupling.", "Within 0.3 eV of their bottom, the conduction bands have minima at a point near k = (0.54, −0.07, 0.46) (6 valleys, in one spin–orbit branch) and at the zone-boundary point k = (0.5, 0, 0.5) (3 valleys, in one spin–orbit branch, 0.02 eV higher). Here k is in the reciprocal axes of the conventional cell. Valleys with a barrier of under 15 meV between them count as one. Where the coupling parts the spins, a valley that is named for a point may lie beside it."]}, "run_times": {"this_property": ["r²SCAN+SOC single point with band energies, 3 runs (10 atoms, 162 k-points): from 14 s (bands at 56 k-points) to 30 s (bands at 150 k-points) on 16 vCPUs (AMD EPYC), summing to 71 s.", "BoltzTraP2, band interpolation and Boltzmann transport (10 atoms, 10 bands, 367 irreducible k-points): 6 s on 4 vCPUs (Intel Xeon).", "BoltzTraP2, band interpolation and search for valleys (10 atoms, 10 bands, 367 irreducible k-points): 4 s on 4 vCPUs (Intel Xeon).", "Together these used 20 vCPU-minutes."]}}